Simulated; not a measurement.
{"material": "amorphous Ga₀.₆Y₀.₄O₀.₉₁N₀.₃₉ on InGaAs₂", "family": "amorphous insulators on silicon, germanium and other cubic channels", "design": {"channel": "InGaAs2", "host": "Ga", "guest": "Y", "share": 0.4, "nitrogen": 0.3}, "what": "one cell of amorphous Ga₀.₆Y₀.₄O₀.₉₁N₀.₃₉", "formula": "Ga30Y20N20O45", "method": "Quenched from the melt with the learned potential PET-MAD, which also gave the vibrations, and relaxed with its cell in r²SCAN (our DFT code). The gap with vibrations is from one snapshot, so its difference from the gap at rest is noisy. A gap is at Γ. It passes over one filled level for every 20 anions, and up to as many empty ones that are spread over fewer than ten atoms. The optical permittivity is from r²SCAN in VASP.", "check_against_measurements": {"summary": "This method failed its check, against internal photoemission from one group on 12 channels and photoemission from seven groups on silicon. Between channels, a change in the insulator's conduction edge over the channel's valence edge was 0.68 eV off (root mean square), where 0.5 was allowed and predicting no change gives 0.70. A change of insulator was 0.69 eV off for electrons, against 0.64, and 0.87 for holes, against 0.92. Without silica, both were about twice as far off as predicting no change. Against internal photoemission, the conduction edges of insulators other than silica lay 0.5 eV too low on silicon, on average, and 0.5 eV too high on germanium. Barriers for holes were 0.7 eV too high on average, and Al₂O₃'s and HfO₂'s on silicon 0.9 to 2.3 eV too high. Nine of the alloy channels weren't compared, SiGe among them. The channel's gap, which the barrier for electrons subtracts, is unchecked, as are the density, the permittivity and the bonds.", "properties": {}}, "caveats": ["By our own rule, a cell is partly crystallised if its cations' strongest Bragg peak is over half a perfect crystal's. Glassy ones have 0.15 to 0.4 of it, and some lie between.", "The hybrid's gaps of these glasses can miss those of real films by about 2 eV either way. Silica's is 9.9 eV against a measured 8.9 (Afanas'ev and Stesmans, 2000)."], "quench_ps": 13.8, "partly_crystallised": false, "density_g_cm3": 4.947, "optical_permittivity_zz": 4.103, "gap_ev": {"r2scan": 2.019, "hse06": 2.869, "dielectric_dependent_pbe0": 3.544, "dielectric_dependent_pbe0_with_vibrations": 3.762}, "cations": {"Ga": {"anions_around": 4.033, "median_bond_angstrom": 1.895}, "Y": {"anions_around": 6.1, "median_bond_angstrom": 2.315}}, "largest_force_left_ev_angstrom": 0.05, "structure_from_learned_potential": {"lattice_angstrom": [[11.781, 0.0, 0.0], [0.0, 11.781, 0.0], [0.0, 0.0, 11.781]], "sites_fractional": [["N", 0.8612, 0.6684, 0.6083], ["O", 0.5953, 0.9688, 0.9612], ["Y", 0.6798, 0.3313, 0.5704], ["N", 0.9056, 0.4161, 0.2877], ["Ga", 0.0603, 0.9876, 0.9329], ["Ga", 0.7982, 0.5573, 0.718], ["Ga", 0.5833, 0.4074, 0.831], ["Ga", 0.5131, 0.905, 0.0837], ["N", 0.2423, 0.8719, 0.6392], ["Y", 0.6086, 0.1343, 0.3428], ["O", 0.118, 0.7124, 0.4848], ["Ga", 0.9708, 0.2907, 0.2158], ["Y", 0.0155, 0.9907, 0.1883], ["O", 0.7998, 0.186, 0.6477], ["Ga", 0.1151, 0.3667, 0.8252], ["Y", 0.0783, 0.896, 0.4962], ["Ga", 0.9137, 0.2934, 0.6803], ["O", 0.1894, 0.3524, 0.6868], ["O", 0.268, 0.5256, 0.3371], ["Ga", 0.2515, 0.3709, 0.2927], ["O", 0.7317, 0.7542, 0.3616], ["Ga", 0.2968, 0.0119, 0.7032], ["O", 0.5963, 0.0953, 0.7479], ["Ga", 0.3968, 0.5599, 0.4298], ["O", 0.0561, 0.7573, 0.7599], ["O", 0.8496, 0.8867, 0.1585], ["Ga", 0.3169, 0.0273, 0.9388], ["Y", 0.7322, 0.8731, 0.5218], ["O", 0.5124, 0.5084, 0.0802], ["O", 0.1802, 0.0437, 0.4412], ["N", 0.3496, 0.1741, 0.0043], ["O", 0.9153, 0.9481, 0.5371], ["O", 0.7175, 0.7804, 0.9026], ["Ga", 0.7163, 0.3687, 0.0734], ["O", 0.7299, 0.0188, 0.4107], ["O", 0.5347, 0.7498, 0.0857], ["N", 0.0473, 0.5779, 0.111], ["O", 0.9773, 0.2869, 0.8266], ["O", 0.5595, 0.1996, 0.5137], ["Ga", 0.1856, 0.8379, 0.7872], ["Y", 0.8668, 0.7923, 0.7588], ["Ga", 0.9017, 0.5308, 0.1703], ["Y", 0.3938, 0.3698, 0.0135], ["Y", 0.3809, 0.3373, 0.6606], ["N", 0.509, 0.5673, 0.3154], ["O", 0.2495, 0.7365, 0.1906], ["O", 0.7551, 0.253, 0.4184], ["N", 0.5419, 0.9282, 0.581], ["Ga", 0.1464, 0.461, 0.0739], ["O", 0.188, 0.0945, 0.2027], ["Y", 0.405, 0.6369, 0.1611], ["Ga", 0.5135, 0.0842, 0.608], ["Y", 0.573, 0.884, 0.7837], ["O", 0.7095, 0.4869, 0.4297], ["N", 0.3542, 0.9316, 0.0647], ["O", 0.595, 0.6881, 0.5343], ["O", 0.9225, 0.6447, 0.2947], ["O", 0.4139, 0.9956, 0.8162], ["Ga", 0.1285, 0.1582, 0.3418], ["Ga", 0.1709, 0.2058, 0.0652], ["O", 0.865, 0.2878, 0.0771], ["Y", 0.5482, 0.1435, 0.9148], ["O", 0.2288, 0.7457, 0.9179], ["Ga", 0.4692, 0.7965, 0.5598], ["O", 0.4148, 0.1114, 0.3606], ["O", 0.4608, 0.7212, 0.7148], ["N", 0.745, 0.9223, 0.7123], ["O", 0.5555, 0.3165, 0.7091], ["Y", 0.3737, 0.0897, 0.1848], ["O", 0.3674, 0.713, 0.4713], ["N", 0.2207, 0.2753, 0.4227], ["N", 0.3556, 0.1372, 0.6242], ["Ga", 0.9144, 0.2035, 0.9545], ["Ga", 0.864, 0.7899, 0.2804], ["O", 0.0085, 0.2334, 0.5688], ["O", 0.0175, 0.8498, 0.3175], ["Ga", 0.757, 0.3712, 0.3155], ["O", 0.4064, 0.4343, 0.8302], ["N", 0.1366, 0.331, 0.1772], ["O", 0.2893, 0.5304, 0.037], ["Y", 0.3006, 0.5893, 0.8409], ["Ga", 0.2397, 0.8257, 0.0637], ["Ga", 0.6395, 0.627, 0.3905], ["Y", 0.0278, 0.677, 0.9478], ["Ga", 0.1191, 0.3382, 0.5369], ["Ga", 0.7556, 0.0731, 0.7449], ["Ga", 0.5434, 0.5968, 0.6588], ["N", 0.8467, 0.4274, 0.6384], ["N", 0.6413, 0.5481, 0.7773], ["N", 0.1897, 0.9927, 0.8402], ["Y", 0.1165, 0.6649, 0.2953], ["Ga", 0.5295, 0.43, 0.2271], ["O", 0.3883, 0.3465, 0.2119], ["N", 0.7669, 0.5247, 0.0872], ["Ga", 0.2476, 0.7259, 0.5726], ["N", 0.0352, 0.1193, 0.0196], ["N", 0.6424, 0.3201, 0.2184], ["O", 0.7939, 0.1118, 0.8994], ["O", 0.1159, 0.5264, 0.8465], ["N", 0.6043, 0.3213, 0.9615], ["Ga", 0.3103, 0.1366, 0.4708], ["Y", 0.0474, 0.5884, 0.6727], ["O", 0.2374, 0.6095, 0.6717], ["O", 0.5506, 0.0245, 0.1825], ["O", 0.4507, 0.4928, 0.5658], ["Y", 0.7784, 0.9304, 0.9915], ["O", 0.0609, 0.4798, 0.5145], ["O", 0.0932, 0.8758, 0.054], ["Y", 0.8909, 0.5357, 0.4636], ["Y", 0.8779, 0.1208, 0.4678], ["Y", 0.6536, 0.6259, 0.9855], ["O", 0.8922, 0.6137, 0.8404], ["O", 0.9364, 0.8973, 0.9019], ["O", 0.1843, 0.3397, 0.9607], ["N", 0.976, 0.1506, 0.2994]]}, "structure_after_r2scan": {"lattice_angstrom": [[11.949, -0.373, 0.008], [-0.373, 11.73, -0.054], [0.008, -0.054, 11.674]], "sites_fractional": [["N", 0.8645, 0.6664, 0.6089], ["O", 0.5953, 0.9699, 0.9621], ["Y", 0.687, 0.3226, 0.5734], ["N", 0.9073, 0.4155, 0.2879], ["Ga", 0.0608, 0.9863, 0.93], ["Ga", 0.7969, 0.5543, 0.7173], ["Ga", 0.5824, 0.4077, 0.8286], ["Ga", 0.5061, 0.9083, 0.0837], ["N", 0.238, 0.8728, 0.6355], ["Y", 0.6101, 0.1287, 0.3421], ["O", 0.1144, 0.7143, 0.4757], ["Ga", 0.9714, 0.2913, 0.217], ["Y", 0.0183, 0.9895, 0.1851], ["O", 0.8012, 0.1826, 0.6458], ["Ga", 0.1161, 0.3664, 0.8251], ["Y", 0.0725, 0.896, 0.4972], ["Ga", 0.9164, 0.293, 0.6798], ["O", 0.1931, 0.3561, 0.6879], ["O", 0.2729, 0.5295, 0.3288], ["Ga", 0.2525, 0.3722, 0.2894], ["O", 0.7375, 0.7489, 0.3642], ["Ga", 0.2953, 0.013, 0.7019], ["O", 0.6017, 0.0946, 0.7486], ["Ga", 0.397, 0.5585, 0.4304], ["O", 0.0497, 0.7582, 0.7671], ["O", 0.8508, 0.884, 0.1592], ["Ga", 0.3143, 0.0301, 0.9374], ["Y", 0.7283, 0.8729, 0.5213], ["O", 0.5135, 0.5104, 0.0841], ["O", 0.1752, 0.0473, 0.4425], ["N", 0.3449, 0.1801, 0.9993], ["O", 0.912, 0.9484, 0.5313], ["O", 0.7137, 0.7789, 0.908], ["Ga", 0.717, 0.3683, 0.0721], ["O", 0.7272, 0.0151, 0.4079], ["O", 0.5275, 0.7538, 0.0868], ["N", 0.0516, 0.575, 0.1108], ["O", 0.9791, 0.2829, 0.8264], ["O", 0.5693, 0.1889, 0.5136], ["Ga", 0.1856, 0.8341, 0.7855], ["Y", 0.8621, 0.7914, 0.763], ["Ga", 0.9048, 0.5282, 0.1692], ["Y", 0.3915, 0.3735, 0.0086], ["Y", 0.3787, 0.336, 0.6624], ["N", 0.513, 0.5624, 0.3205], ["O", 0.2551, 0.7374, 0.1885], ["O", 0.7603, 0.2506, 0.4157], ["N", 0.5404, 0.9261, 0.5848], ["Ga", 0.1494, 0.4639, 0.0722], ["O", 0.1912, 0.1015, 0.2036], ["Y", 0.4038, 0.6342, 0.1679], ["Ga", 0.5123, 0.0805, 0.6112], ["Y", 0.5698, 0.8826, 0.7869], ["O", 0.7131, 0.4831, 0.4346], ["N", 0.3529, 0.9384, 0.0635], ["O", 0.5944, 0.6879, 0.5385], ["O", 0.9243, 0.6452, 0.2924], ["O", 0.4132, 0.9996, 0.8156], ["Ga", 0.1281, 0.161, 0.3435], ["Ga", 0.1712, 0.2081, 0.0651], ["O", 0.866, 0.2866, 0.0773], ["Y", 0.5469, 0.142, 0.9136], ["O", 0.2304, 0.7448, 0.9146], ["Ga", 0.4698, 0.7894, 0.5645], ["O", 0.4133, 0.1159, 0.3603], ["O", 0.4596, 0.7135, 0.722], ["N", 0.7422, 0.917, 0.7151], ["O", 0.5519, 0.3163, 0.7041], ["Y", 0.3749, 0.1019, 0.1829], ["O", 0.3666, 0.7099, 0.4718], ["N", 0.2243, 0.2804, 0.4249], ["N", 0.36, 0.1374, 0.6225], ["Ga", 0.9178, 0.2007, 0.9569], ["Ga", 0.8675, 0.7873, 0.281], ["O", 0.009, 0.2368, 0.5673], ["O", 0.0198, 0.8529, 0.3151], ["Ga", 0.7572, 0.3703, 0.3151], ["O", 0.4102, 0.4411, 0.8279], ["N", 0.1355, 0.3341, 0.1761], ["O", 0.2935, 0.5335, 0.0359], ["Y", 0.3009, 0.5927, 0.8353], ["Ga", 0.24, 0.825, 0.0615], ["Ga", 0.6444, 0.6197, 0.3977], ["Y", 0.0259, 0.6747, 0.9496], ["Ga", 0.1229, 0.3445, 0.5364], ["Ga", 0.7563, 0.0697, 0.7465], ["Ga", 0.5423, 0.5938, 0.6629], ["N", 0.854, 0.4269, 0.6433], ["N", 0.6433, 0.5496, 0.7754], ["N", 0.1894, 0.9909, 0.8383], ["Y", 0.1174, 0.6667, 0.2893], ["Ga", 0.5304, 0.4275, 0.2268], ["O", 0.3856, 0.3431, 0.2089], ["N", 0.7705, 0.5265, 0.0876], ["Ga", 0.2414, 0.7286, 0.5638], ["N", 0.036, 0.118, 0.0182], ["N", 0.6399, 0.3206, 0.2179], ["O", 0.7954, 0.11, 0.901], ["O", 0.1119, 0.5254, 0.849], ["N", 0.6034, 0.3234, 0.9589], ["Ga", 0.31, 0.1395, 0.4696], ["Y", 0.0398, 0.5868, 0.6796], ["O", 0.2264, 0.6214, 0.6736], ["O", 0.5461, 0.0315, 0.1814], ["O", 0.4395, 0.4946, 0.57], ["Y", 0.7747, 0.9312, 0.9953], ["O", 0.063, 0.4821, 0.5159], ["O", 0.095, 0.8711, 0.05], ["Y", 0.8968, 0.5379, 0.4625], ["Y", 0.8774, 0.1202, 0.4641], ["Y", 0.6537, 0.6228, 0.9912], ["O", 0.8878, 0.6114, 0.8444], ["O", 0.9299, 0.9023, 0.9045], ["O", 0.1874, 0.3419, 0.9587], ["N", 0.9785, 0.1496, 0.2968]]}, "run_times": ["r²SCAN and HSE06 on the channel's crystal in our DFT code (8 atoms): 279 s on 16 vCPUs (AMD EPYC).", "melt, quench and vibrations of the glass with PET-MAD, 6 runs (115 atoms): 2,278 to 2,410 s each on 4 vCPUs (AMD EPYC).", "r²SCAN relaxation of the glass in our DFT code, 6 runs (115 atoms): 124 to 442 s each on 16 vCPUs (AMD EPYC, Intel Xeon).", "levels of the glass in our DFT code, once with HSE06 and twice with dielectric-dependent PBE0, 6 runs (115 atoms): 286 to 561 s each on 16 vCPUs (AMD EPYC, Intel Xeon).", "melt and quench of the insulator on the channel with PET-MAD, 10 runs (260 atoms): 672 to 1,534 s each on 16 vCPUs (AMD EPYC, Intel Xeon).", "r²SCAN relaxation of the stack in our DFT code, 10 runs (260 atoms): 292 to 2,366 s each on 16 vCPUs (AMD EPYC, Intel Xeon)."]}